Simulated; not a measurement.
{"formula": "Ce2Ir3Cu", "space_group": "R-3m", "property": "Mössbauer parameters", "of": {"nucleus": "193Ir"}, "method": {"name": "r²SCAN", "program": "dft", "known_error": "These runs use's own PAW data, which differ from the ground state's."}, "notes": ["Spin–orbit coupling is left out, which can move the gradients at and beside Ce and Ir. In our tests it moved some heavy elements' by next to nothing, and Bi's in Bi₂Se₃ by over half.", "The remaining notes are on the crystal's structure and ground state.", "r²SCAN leaves the 4f electron of trivalent Ce at the Fermi level, which can make an insulator a metal. A partly filled 4f shell has several states in r²SCAN, and a calculation can end in one that is up to 0.1 eV per atom above the lowest."], "values": {"sites": {"Ir": {"isomer_shift_mm_per_s": 1.13, "quadrupole_splitting_mm_per_s": 4.78, "Vzz_1e21_V_per_m2": 28.4, "asymmetry": 0.75, "Vzz_axis": "at 52° to its shortest bond (to Cu)"}}}, "structure": {"cell": {"a": 5.485, "c": 12.139}, "sites": [["Ce", "6c", 0, 0, 0.3761], ["Ir", "9d", 0.5, 0, 0.5], ["Cu", "3a", 0, 0, 0]], "relaxed_in": "r²SCAN", "starting_structure": "a calculated one from the Alexandria database"}, "ground_state": {"method": "r²SCAN", "program": "dft", "energy_above_hull_meV_per_atom": 13, "magnetic_order": "none"}, "notes_on_the_results": {"notes": ["The parameters are for atoms at rest. Velocities are for the γ ray of 73 keV. The splitting has the sign of eQVzz, for the ground level's tabulated quadrupole moment Q of +751 mb (Stone, IAEA, INDC(NDS)-0833, 2021).", "By Löwdin's projections in the DFT code, Ir's d orbitals hold 7.97 electrons, and dxy + dx²−y² − (dxz + dyz)/2 − dz² is −0.12, with z along the axis of Vzz. These counts move charge from anions to cations, so they compare only between sites with like neighbours, and to about 0.03 electron. A positive imbalance makes Vzz more positive, but uneven p orbitals, which aren't counted, often outweigh it.", "The isomer shift is against Ir metal, from the density at the nucleus by a straight line that is fitted to the measured shifts of 7 sites. So few sites make the known error itself unsure, and five of them are complex ions, which we calculated in salts of our own choice."]}, "run_times": {"this_property": ["r²SCAN single point with electric field gradients (6 atoms, 16×16×16 k-mesh): 75 s on 4 vCPUs (Intel Xeon).", "r²SCAN single point with electric field gradients on a coarser k-mesh as a check (6 atoms, 13×13×13 k-mesh): 36 s on 4 vCPUs (Intel Xeon).", "r²SCAN single point (6 atoms, 1,024 k-points): 83 s on 4 vCPUs (Intel Xeon).", "Together these used 13 vCPU-minutes."]}}